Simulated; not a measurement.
{"formula": "BaYbMnSe3", "space_group": "Cmcm", "property": "band gap", "method": {"name": "HSE06, without phonons or spin–orbit coupling", "program": "dft", "known_error": "In our tests on eight chalcogenides of divalent manganese, HSE06 missed the measured gap by 0.3 eV on average, and was about 1 eV too narrow in the one oxide."}, "notes": ["Whether the gap is direct is judged in the zone of the magnetic cell, which is twice as large as the crystal's primitive cell and folds its bands.", "HSE06 can hold up moments and open a false gap in a compound that is really a metal, as many with one d electron or a mixed valence are.", "HSE06 with spin–orbit coupling isn't set up here for magnets.", "Spin–orbit coupling, which is left out, may change this gap.", "The remaining notes are on the crystal's structure and ground state.", "r²SCAN binds trivalent Yb too weakly, by about 0.6 eV for each Yb atom beyond its usual error, and divalent YbCl₂ by 0.4, in our tests against measurement.", "r²SCAN+rVV10 can give a metal moments that are too large, or that the real one lacks, and can choose the wrong order."], "caution": "The crystal's structure or ground state is in some doubt; see the notes after the results.", "structure": {"cell": {"a": 4.239, "b": 14.118, "c": 10.73}, "sites": [["Ba", "4c", 0, 0.2526, 0.25], ["Yb", "4a", 0, 0, 0], ["Mn", "4c", 0, 0.531, 0.25], ["Se", "4c", 0, 0.9303, 0.25], ["Se", "8f", 0, 0.3647, 0.5635]], "relaxed_in": "r²SCAN+rVV10", "starting_structure": "a calculated one from the Open Quantum Materials Database"}, "values": {"band_gap_eV": 1.21, "gap_type": "indirect, but nearly direct", "least_direct_gap_eV": 1.22, "band_gap_with_spin_orbit_eV": null}, "ground_state": {"method": "r²SCAN+rVV10", "program": "dft", "energy_above_hull_meV_per_atom": 10, "band_gap_eV": 0.0, "band_gap_with_spin_orbit_eV": 0.0, "magnetic_order": "antiferromagnetic"}, "notes_on_the_results": {"notes": ["The structure was relaxed as a metal's, since r²SCAN+rVV10 leaves it no gap.", "The remaining notes are on the crystal's structure and ground state.", "r²SCAN puts ytterbium's filled 4f states too high, which often closes a gap. In that functional the crystal's electrons nearly fill whole bands, so the real one may well be a semiconductor.", "Spin–orbit coupling takes the ground state's density of states at the Fermi level from 0.17 to 0.00 per eV per atom."]}, "run_times": {"this_property": ["HSE06 single point with band energies (24 atoms, 24 k-points, bands at 5 k-points, spin-polarised): 29 min on 32 vCPUs (Intel Xeon)."]}}